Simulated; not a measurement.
{"material": "amorphous Si₆₉Y₃₁ oxynitride with 20% N", "nominal_atomic_percent": {"N": 12.53, "O": 50.12, "Si": 25.77, "Y": 11.58}, "how_its_cells_were_made": "The learned potential PET-MAD-S 1.6 cooled 6 melts of about 100 atoms (starting temperature 3600 to 4200 K) at 80 to 92 K/ps, with its pressure corrected to DFT's, to 45% of their starting temperature, and then to 300 K in a few ps. VASP, in r²SCAN+rVV10 without spin, then relaxed each glass's atoms and volume at 0 K. Springs kept the hot anions from pairing. So fast a quench leaves more disorder than a real glass has, and the composition may really crystallise or unmix.", "cell": "Number 4 of 6. One cell's values scatter about the glass's.", "atoms_in_the_cell": {"N": 13, "O": 51, "Si": 27, "Y": 11}, "structure": {"method": "A learned potential's quench, last relaxed in r²SCAN+rVV10 by our DFT code.", "cubic_cell_side_angstrom": 10.908, "positions_angstrom": {"N": [[3.19, 0.21, 1.04], [2.64, 7.22, 2.61], [1.5, 5.51, 6.16], [2.89, 7.23, 10.48], [2.76, 9.47, 9.61], [1.25, 9.82, 2.82], [7.16, 3.81, 3.08], [0.23, 6.59, 2.43], [8.8, 1.8, 1.95], [1.15, 1.73, 2.56], [6.05, 0.49, 1.35], [5.26, 5.08, 1.26], [4.77, 0.39, 9.57]], "O": [[0.06, 3.33, 6.25], [1.59, 4.59, 3.51], [2.7, 7.36, 7.9], [8.16, 6.39, 8.14], [6.38, 10.89, 7.45], [10.6, 0.62, 8.89], [1.42, 10.56, 5.37], [3.62, 10.85, 6.95], [1.83, 3.51, 8.14], [2.61, 2.95, 5.68], [8.92, 1.89, 6.32], [9.9, 3.13, 3.79], [8.1, 9.33, 9.0], [3.67, 4.78, 9.68], [5.59, 8.85, 5.45], [8.54, 2.9, 8.45], [7.45, 8.73, 3.49], [0.34, 8.55, 9.24], [0.64, 8.12, 6.54], [9.38, 6.56, 0.11], [4.7, 5.15, 7.18], [3.03, 7.74, 5.45], [6.83, 6.48, 6.0], [4.08, 0.84, 3.48], [6.74, 7.78, 1.11], [2.14, 1.1, 9.52], [0.54, 0.3, 0.44], [9.51, 6.88, 5.87], [7.48, 1.04, 10.38], [10.02, 9.93, 6.96], [8.11, 8.94, 5.98], [6.18, 4.68, 9.5], [8.56, 6.53, 2.68], [5.07, 6.94, 9.11], [4.57, 9.35, 2.64], [4.8, 9.04, 8.23], [0.3, 2.85, 10.22], [6.95, 0.11, 4.57], [10.11, 0.53, 3.92], [10.28, 4.46, 8.29], [8.7, 4.5, 6.18], [1.07, 5.36, 9.9], [7.5, 3.74, 0.42], [2.38, 4.97, 1.12], [10.32, 8.93, 4.47], [6.01, 6.5, 3.28], [9.6, 4.45, 1.55], [0.8, 8.48, 0.75], [8.71, 10.13, 1.09], [5.21, 2.63, 10.81], [4.61, 4.5, 3.91]], "Si": [[4.87, 5.35, 8.72], [0.68, 4.01, 9.13], [1.64, 3.87, 6.55], [1.79, 5.76, 2.44], [2.55, 5.56, 10.53], [4.88, 10.69, 7.95], [1.57, 0.3, 1.75], [1.91, 7.1, 6.48], [7.85, 0.54, 1.1], [3.72, 8.02, 8.99], [7.24, 7.46, 2.59], [5.84, 1.14, 10.66], [1.24, 8.14, 2.31], [8.25, 6.04, 6.55], [7.0, 9.45, 4.86], [8.29, 3.48, 1.88], [0.32, 10.26, 4.22], [4.59, 10.9, 2.16], [9.71, 6.08, 1.62], [3.23, 0.09, 10.23], [5.82, 4.82, 2.84], [9.89, 8.58, 6.01], [0.6, 1.26, 10.03], [1.58, 8.39, 10.25], [5.89, 4.07, 0.12], [9.46, 3.27, 7.1], [10.41, 1.84, 2.94]], "Y": [[4.77, 6.3, 5.32], [10.63, 5.08, 4.68], [7.92, 1.96, 4.45], [8.48, 0.48, 8.06], [1.15, 10.18, 7.62], [4.58, 7.43, 1.39], [6.79, 8.3, 7.71], [3.61, 9.88, 4.87], [8.53, 4.83, 9.62], [9.38, 8.74, 10.52], [2.98, 2.83, 3.67]]}}, "density": {"method": "The volume that VASP's r²SCAN+rVV10 gave after the learned potential's quench.", "known_error": "It was 4% from the measured density (root mean square) in 45 oxide glasses and dense films.", "g_per_cm3": 3.5}, "thermal_conductivity": {"method": "Calculated by the harmonic theory of Allen and Feldman, in r²SCAN+rVV10 without spin, by our plane-wave PAW DFT code. That relaxed the cell's atoms again at its volume, to 0.003 eV/Å, and found its force constants by perturbation theory, at 500 eV and Γ. They were interpolated to 4×4×4 wavevectors, with the long-ranged forces of the Born charges. A mode's diffusivity sums its couplings to the others by the heat flux, and we gave that sum's delta function a Gaussian's standard deviation of 1.4 meV, which is four spacings of the lower half of the modes. The modes have Bose–Einstein statistics, and the structure is frozen at every temperature. Anharmonicity, the long free paths of sound waves, any electrons' heat and a film's interfaces are left out.", "known_error": "It usually reads low, and it failed its check on films. For about 55 bulk oxide glasses at room temperature, it gave a median 0.8 of the measured value, and 0.65 to 1.1 for eight in ten. About a quarter of those were measured as diffusivities, which we multiplied by our own heat capacities. For 19 oxide and nitride films the median was 0.8 too, but that range was 0.5 to 1.6, and it predicted the changes between one laboratory's films no better than assuming none. In–Zn and In–Ga–Zn oxides read 0.45 to 0.75, and no oxide of Hf or Zr could be checked. Other temperatures are nearly unchecked, and the cold values can be much lower still, as Si₃N₄'s was at 100 K.", "at_300_k_w_per_m_k": 0.792, "along_x_y_and_z_at_300_k_w_per_m_k": [0.796, 0.82, 0.761], "by_temperature_w_per_m_k": {"100 K": 0.389, "150 K": 0.543, "200 K": 0.653, "250 K": 0.732, "300 K": 0.792, "400 K": 0.875, "500 K": 0.926, "600 K": 0.959}}, "dielectric_response": {"method": "Perturbation theory in r²SCAN+rVV10 by our DFT code, on a shifted 2×2×2 mesh, with the ions' part from the harmonic modes at Γ. One soft mode can dominate that part in a cell.", "known_error": "These weren't themselves checked against measurements. In 356 oxide cells both constants were a median 2% above those of a method in VASP, whose static constant erred by about 25% against measured oxides. That one was 1.6 to 1.8 times too high for five of nine films with much La or Zr, and only 0.4 to 0.6 of the four highest measured constants, those of Nb₂O₅, SrTa₂O₆, LaLuO₃ and a bismuth borate.", "electronic_dielectric_constant": 3.13, "static_dielectric_constant": 8.62, "mean_born_charges_e": {"N": -2.23, "O": -1.93, "Si": 3.2, "Y": 3.7}}, "run_times": ["r²SCAN+rVV10 relaxation, perturbation theory with a field and Allen–Feldman sums in our DFT code (102 atoms): 471 s on 16 vCPUs (AMD EPYC)."]}